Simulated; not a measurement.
{"formula": "K5Pr4Si4O16F", "space_group": "I-4", "property": "piezoelectric response", "method": {"name": "r²SCAN, from the Berry phases and stresses of strained cells, the Born charges and the vibrations at Γ, at 0 K", "program": "our DFT code", "known_error": "In our tests of r²SCAN on three crystals like wurtzite, d₃₃ was 2 to 20% from the measured one, and a soft crystal's coefficients, or those whose electrons' and atoms' parts largely cancel, can be much further off; none of those tests used our PAW files with 4f in the core."}, "notes": ["The coefficients are the independent ones of one domain, in Voigt's notation, with x along a and y in the plane of a and b. e is for a held strain, and d for a free crystal. Both change sign in the inverted crystal.", "The remaining notes are on the crystal's structure and ground state.", "Pr is calculated as trivalent, with its 4f electrons held in the core, so their moment and levels are left out. Its PAW file is pslibrary's, regenerated with an added f projector that was set by agreement with VASP.", "Pr's filled 4f level can really lie above the anions' bands, and narrow the gap greatly.", "The gap in r²SCAN is usually too narrow, unless a real 4f level lies inside it."], "structure": {"cell": {"a": 12.409, "c": 5.521}, "sites": [["K", "2a", 0, 0, 0], ["K", "8g", 0.0924, 0.3975, 0.5003], ["Pr", "8g", 0.1177, 0.8156, 0.4827], ["Si", "8g", 0.1042, 0.2453, 0.991], ["O", "8g", 0.0357, 0.2057, 0.7539], ["O", "8g", 0.0507, 0.1973, 0.2389], ["O", "8g", 0.116, 0.3764, 0.0046], ["O", "8g", 0.1997, 0.7737, 0.0538], ["F", "2b", 0, 0, 0.5]], "relaxed_in": "r²SCAN", "starting_structure": "a calculated one from the Materials Project"}, "values": {"largest_longitudinal_e_C_per_m2": 0.05, "largest_longitudinal_d_pC_per_N": 0.7, "largest_shear_d_pC_per_N": 5.4, "size_of_hydrostatic_d_pC_per_N": 0.0, "largest_longitudinal_g_mV_m_per_N": 7.9, "largest_thickness_coupling_k2_percent": 0.0, "largest_shear_thickness_coupling_k2_percent": 0.1, "largest_clamped_film_e31f_C_per_m2": 0.2, "largest_harvesting_figure_GPa": 0.41, "e_C_per_m2": {"e14": 0.01, "e15": 0.04, "e31": -0.19, "e36": -0.06}, "d_pC_per_N": {"d14": 0.3, "d15": 0.9, "d31": -2.2, "d36": -3.2}, "elastic_constants_GPa": {"C11": 171, "C12": 63.7, "C13": 60.8, "C33": 172, "C44": 43.0, "C66": 36.0, "C16": -12.0}}, "ground_state": {"method": "r²SCAN", "program": "our DFT code", "energy_above_hull_meV_per_atom": 0, "magnetic_order_without_4f_moments": "none"}, "notes_on_the_results": {"notes": ["The longitudinal e is largest in size along (x, y, z) = (−0.13, 0.81, 0.58), at +0.05 C/m². Of that, −0.02 comes from the electrons with the atoms held, and +0.07 from the atoms' shifts, to which the vibration at 145 cm⁻¹ (46% K and 45% O, by kinetic energy) gives +0.13.", "A plate's most nearly longitudinal thickness vibration has a coupling k² of under 0.1%, however the plate is cut. A shear thickness vibration's k² is up to 0.1%, with the normal along (x, y, z) = (0.42, 0.57, 0.70). Its motion is along (x, y, z) = (0.93, −0.27, −0.27), with an e of 0.08 C/m² in size and a stiffness at zero field of 41.4 GPa. The static permittivity along that normal is 10.7.", "In a film that its substrate holds in the plane, the transverse coefficient e₃₁,f, which is the charge on its faces for a stretch in the plane, is up to 0.20 C/m² in size, with the film's normal along (x, y, z) = (−0.04, 0.24, 0.97). With that normal, e₃₁,f is −0.20 C/m² for a stretch along (x, y, z) = (0.99, 0.16, 0.00), against +0.18 for one across that. Of the −0.20, +0.02 comes from the electrons with the atoms held, and −0.22 from the atoms' shifts, to which the vibration at 145 cm⁻¹ (46% K and 45% O, by kinetic energy) gives −0.33. The harvesting figure e₃₁,f²/ε is up to 0.41 GPa, with the normal along (x, y, z) = (−0.05, 0.33, 0.94), where the film's relative permittivity is 11.5.", "In size, the largest longitudinal d is 0.7 pC/N, along (x, y, z) = (−0.32, 0.75, 0.58). The largest voltage coefficient g of a plate with electrodes on its faces, which is d over the free crystal's permittivity, both along its normal, is 7.9 mV m/N, along (x, y, z) = (−0.32, 0.77, 0.55). The largest shear coefficient of any cut is 5.4 pC/N in size, with the field along c, and the shear in the plane normal to the field. The crystal isn't polar, so an equal pressure on all sides gives no polarisation."]}, "run_times": {"this_property": ["Our DFT code, r²SCAN DFPT Γ-point phonons, permittivity and Born charges with their ground state (30 atoms, 24 k-points): 18 min on 16 vCPUs (AMD EPYC).", "Our DFT code, r²SCAN single point with Berry-phase polarisation, 5 runs (30 atoms, 5×5×5 k-mesh): 25 to 40 s each on 16 vCPUs, summing to 2.6 min.", "Together these used 5.4 vCPU-hours."]}}